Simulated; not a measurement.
{"material": "β-Al₀.₇₅In₀.₅Ga₀.₇₅O₃/β-Al₀.₇₅Ga₁.₂₅O₃ on β-AlIn₀.₂₅Ga₀.₇₅O₃(−201)", "family": "junctions of β-Ga₂O₃'s alloys", "design": {"substrate": "beta-AlIn0.25Ga0.75O3", "face": "-201", "first": "beta-Al0.75In0.5Ga0.75O3", "second": "beta-Al0.75Ga1.25O3"}, "junction": "β-Al₀.₇₅In₀.₅Ga₀.₇₅O₃/β-Al₀.₇₅Ga₁.₂₅O₃ on β-AlIn₀.₂₅Ga₀.₇₅O₃(−201)", "structure": "β-gallia", "substrate": "β-AlIn₀.₂₅Ga₀.₇₅O₃", "face": "(−201)", "method": {"program": "dft", "version": "0.2.0 for most permittivities and relaxations of superlattices", "settings": "PAW at 520 eV. Each layer is relaxed in r²SCAN as a strained bulk crystal. Its band edges are those of a dielectric-dependent hybrid, which is PBE0 with its share of exact exchange set once to the inverse of the layer's electronic permittivity in r²SCAN. r²SCAN adds the shifts from a finer k-mesh and from spin–orbit coupling. The potentials at the atoms of an r²SCAN superlattice line up the two layers, whose middles are held while the interfaces relax, and the barriers are the mean of its two interfaces'."}, "check_against_measurements": {"summary": "The barrier for electrons was compared with 10 measured junctions of β-(Al,Ga)₂O₃ on β-Ga₂O₃ (Bhuiyan et al., 2020, 2021 and 2023; Wakabayashi et al., 2018), each a valence offset from photoemission plus measured gaps, with up to 52% Al, which was rounded to eighths. Its mean error was 0.07 eV in a value and 0.12 eV in a change between two junctions, but nine of the ten come from one laboratory and are uncertain by 0.15 to 0.2 eV, and four are on (100), which isn't offered here since its calculated value depends by up to 0.2 eV on where the alloy's cell is cut. The barrier for holes, on which the type of alignment rests, failed its check, and the face's effect, alloys with In or more Al, other substrates and the gaps are unchecked.", "properties": {"barrier for electrons": {"bar": "met", "least_change_taken_as_resolved": "0.2 eV"}}, "failed": {"barrier for holes": "an error in a change of 0.133 eV, against a bar of 0.06 and 0.125 for predicting no change"}}, "warnings": "An alloy is one small ordered cell, the interfaces are undoped, and the atoms don't vibrate. Whether a layer could be grown, or would relax its strain, separate or take another structure, is untested.", "definitions": "The barrier for electrons is the second layer's conduction edge less the first's, and that for holes is the first's valence edge less the second's. Of the four methods, the last is the result, and the only one that the check against measurements speaks of. The substrate only sets the lattice in the plane. Strain is positive under tension, against a lattice that in an alloy is interpolated linearly between calculated ones.", "barriers_from_the_first_layer_into_the_second_eV": {"r²SCAN": {"electrons": 0.314, "holes": 0.399}, "HSE06": {"electrons": 0.356, "holes": 0.4}, "dielectric-dependent hybrid": {"electrons": 0.389, "holes": 0.433}, "that hybrid with spin–orbit coupling": {"electrons": 0.389, "holes": 0.432}}, "calculated_alignment": "straddling (type I)", "layers": [{"material": "β-Al₀.₇₅In₀.₅Ga₀.₇₅O₃", "is_an_ordered_model_of_an_alloy": true, "strains_along_the_cell_vectors_in_the_plane_percent": [-2.18, -2.04], "principal_strains_in_the_plane_percent": [-2.18, -2.04], "strain_along_the_growth_percent": 2.16, "mean_bonds_A": {"In–O": 2.126, "Al–O": 1.959, "Al–O in tetrahedra": 1.795, "Ga–O in tetrahedra": 1.833}, "electronic_permittivity_r2scan": 3.53, "share_of_exact_exchange": 0.283, "orbitals_of_the_edges_r2scan": {"valence": {"O 2p": 0.971, "Al 3p": 0.011}, "conduction": {"O 2s": 0.271, "O 2p": 0.117, "In 5s": 0.23, "In 5p": 0.021, "Al 3s": 0.087, "Al 3p": 0.005, "Ga 4s": 0.261, "Ga 4p": 0.007}}, "gap_eV": {"r²SCAN": 2.815, "HSE06": 3.901, "dielectric-dependent hybrid": 4.961, "that hybrid with spin–orbit coupling": 4.963}, "structure_before_relaxing_A": {"symbols": ["O", "O", "O", "O", "O", "O", "O", "O", "O", "O", "O", "O", "In", "Al", "In", "Al", "Al", "Ga", "Ga", "Ga"], "cell": [[14.720552, 0.0, 0.0], [0.0, 3.021, 0.0], [3.500451, 0.0, 4.772158]], "positions": [[3.306253, 0.0, 1.035558], [10.666529, 1.5105, 1.035558], [13.06176, 0.0, 1.049875], [5.701484, 1.5105, 1.049875], [8.229013, 0.0, 1.264622], [15.589289, 1.5105, 1.264622], [9.99199, 0.0, 3.507536], [2.631714, 1.5105, 3.507536], [5.159243, 0.0, 3.722283], [12.519519, 1.5105, 3.722283], [14.91475, 0.0, 3.7366], [7.554474, 1.5105, 3.7366], [5.02599, 0.0, 0.028633], [12.386266, 1.5105, 0.028633], [13.195013, 0.0, 4.743525], [5.834737, 1.5105, 4.743525], [14.743376, 0.0, 1.837281], [7.3831, 1.5105, 1.837281], [3.477627, 0.0, 2.934877], [10.837903, 1.5105, 2.934877]]}, "structure_after_relaxing_A": {"symbols": ["O", "O", "O", "O", "O", "O", "O", "O", "O", "O", "O", "O", "In", "Al", "In", "Al", "Al", "Ga", "Ga", "Ga"], "cell": [[14.720552, 0.0, 0.0], [0.0, 3.021, 0.0], [3.430492, 0.0, 4.813163]], "positions": [[3.088119, 0.0, 1.103793], [10.882227, 1.5105, 0.9889], [13.198685, -0.0, 0.923613], [5.612308, 1.5105, 1.307725], [8.126839, 0.0, 1.349689], [15.499008, 1.5105, 1.310783], [10.009714, -0.0, 3.432988], [2.603629, 1.5105, 3.54085], [5.005598, 0.0, 3.927808], [12.518515, 1.5105, 3.512717], [15.043918, -0.0, 3.659444], [7.284641, 1.5105, 3.814773], [4.981804, -0.0, 0.031906], [12.553247, 1.5105, -0.045341], [13.180099, 0.0, 4.760262], [5.596712, 1.5105, 4.902301], [14.741992, -0.0, 1.848398], [7.282135, 1.5105, 1.979466], [3.437022, -0.0, 2.956613], [10.864226, 1.5105, 2.824944]]}}, {"material": "β-Al₀.₇₅Ga₁.₂₅O₃", "is_an_ordered_model_of_an_alloy": true, "strains_along_the_cell_vectors_in_the_plane_percent": [1.31, 1.0], "principal_strains_in_the_plane_percent": [1.0, 1.31], "strain_along_the_growth_percent": -0.91, "mean_bonds_A": {"Al–O": 1.948, "Ga–O": 1.999, "Ga–O in tetrahedra": 1.849}, "electronic_permittivity_r2scan": 3.47, "share_of_exact_exchange": 0.288, "orbitals_of_the_edges_r2scan": {"valence": {"O 2p": 0.984, "Ga 3d": 0.01}, "conduction": {"O 2s": 0.306, "O 2p": 0.051, "Al 3s": 0.136, "Ga 4s": 0.497, "Ga 4p": 0.008}}, "gap_eV": {"r²SCAN": 3.528, "HSE06": 4.657, "dielectric-dependent hybrid": 5.784, "that hybrid with spin–orbit coupling": 5.784}, "structure_before_relaxing_A": {"symbols": ["O", "O", "O", "O", "O", "O", "O", "O", "O", "O", "O", "O", "Al", "Al", "Al", "Ga", "Ga", "Ga", "Ga", "Ga"], "cell": [[14.720552, 0.0, 0.0], [0.0, 3.021, 0.0], [3.362036, 0.0, 4.601132]], "positions": [[3.276217, 0.0, 0.998446], [10.636493, 1.5105, 0.998446], [13.031309, 0.0, 1.012249], [5.671033, 1.5105, 1.012249], [8.192333, 0.0, 1.2193], [15.552609, 1.5105, 1.2193], [9.890255, 0.0, 3.381832], [2.529979, 1.5105, 3.381832], [5.051279, 0.0, 3.588883], [12.411555, 1.5105, 3.588883], [14.806371, 0.0, 3.602686], [7.446095, 1.5105, 3.602686], [5.02516, 0.0, 0.027607], [12.385436, 1.5105, 0.027607], [13.057428, 0.0, 4.573525], [5.697153, 1.5105, 4.573525], [14.690086, 0.0, 1.771436], [7.32981, 1.5105, 1.771436], [3.392502, 0.0, 2.829696], [10.752778, 1.5105, 2.829696]]}, "structure_after_relaxing_A": {"symbols": ["O", "O", "O", "O", "O", "O", "O", "O", "O", "O", "O", "O", "Al", "Al", "Al", "Ga", "Ga", "Ga", "Ga", "Ga"], "cell": [[14.720552, 0.0, 0.0], [0.0, 3.021, 0.0], [3.433238, 0.0, 4.590828]], "positions": [[3.359743, -0.0, 0.991067], [10.670384, 1.5105, 0.978593], [13.007803, 0.0, 0.95998], [5.716983, 1.5105, 0.949097], [8.276232, 0.0, 1.170071], [15.556613, 1.5105, 1.209161], [9.923774, 0.0, 3.411573], [2.504833, 1.5105, 3.419105], [5.090061, 0.0, 3.57564], [12.486372, 1.5105, 3.628836], [14.822983, 0.0, 3.627213], [7.545897, 1.5105, 3.598746], [5.046346, 0.0, 0.01213], [12.341147, 1.5105, 0.01737], [13.148384, 0.0, 4.583055], [5.783638, 1.5105, 4.574541], [14.660538, -0.0, 1.761756], [7.380654, 1.5105, 1.732271], [3.399142, -0.0, 2.858076], [10.816373, 1.5105, 2.849993]]}}], "superlattice": {"thicknesses_A": {"β-Al₀.₇₅Ga₁.₂₅O₃": 13.8, "β-Al₀.₇₅In₀.₅Ga₀.₇₅O₃": 14.4}, "atoms_held": [1, 4, 7, 10, 13, 16, 19, 22, 25, 28, 31, 34, 37, 40, 43, 46, 49, 52, 55, 58, 61, 64, 67, 70, 73, 76, 79, 82, 85, 88, 91, 94, 97, 100, 103, 106, 109, 112, 115, 118], "structure_before_relaxing_A": {"symbols": ["O", "O", "O", "O", "O", "O", "O", "O", "O", "O", "O", "O", "O", "O", "O", "O", "O", "O", "O", "O", "O", "O", "O", "O", "O", "O", "O", "O", "O", "O", "O", "O", "O", "O", "O", "O", "Al", "Al", "Al", "Al", "Al", "Al", "Al", "Al", "Al", "Ga", "Ga", "Ga", "Ga", "Ga", "Ga", "Ga", "Ga", "Ga", "Ga", "Ga", "Ga", "Ga", "Ga", "Ga", "O", "O", "O", "O", "O", "O", "O", "O", "O", "O", "O", "O", "O", "O", "O", "O", "O", "O", "O", "O", "O", "O", "O", "O", "O", "O", "O", "O", "O", "O", "O", "O", "O", "O", "O", "O", "In", "In", "In", "Al", "Al", "Al", "In", "In", "In", "Al", "Al", "Al", "Al", "Al", "Al", "Ga", "Ga", "Ga", "Ga", "Ga", "Ga", "Ga", "Ga", "Ga"], "cell": [[14.720552, 0.0, 0.0], [0.0, 3.021, 0.0], [5.870638, 0.0, 28.211973]], "positions": [[3.359743, 0.0, 0.991067], [6.792981, 0.0, 5.581895], [10.226219, 0.0, 10.172723], [10.670384, 1.5105, 0.978593], [14.103622, 1.5105, 5.569421], [2.816308, 1.5105, 10.160249], [13.007803, 0.0, 0.95998], [1.720489, 0.0, 5.550808], [5.153727, 0.0, 10.141636], [5.716983, 1.5105, 0.949097], [9.150221, 1.5105, 5.539925], [12.583459, 1.5105, 10.130753], [8.276232, 0.0, 1.170071], [11.70947, 0.0, 5.760899], [15.142708, 0.0, 10.351727], [0.836061, 1.5105, 1.209161], [4.269299, 1.5105, 5.799989], [7.702537, 1.5105, 10.390817], [9.923774, 0.0, 3.411573], [13.357012, 0.0, 8.002401], [16.79025, 0.0, 12.593229], [2.504833, 1.5105, 3.419105], [5.938071, 1.5105, 8.009933], [9.371309, 1.5105, 12.600761], [5.090061, 0.0, 3.57564], [8.523299, 0.0, 8.166468], [11.956537, 0.0, 12.757296], [12.486372, 1.5105, 3.628836], [15.91961, 1.5105, 8.219664], [4.632296, 1.5105, 12.810492], [14.822983, 0.0, 3.627213], [3.535669, 0.0, 8.218041], [6.968907, 0.0, 12.808869], [7.545897, 1.5105, 3.598746], [10.979135, 1.5105, 8.189574], [14.412373, 1.5105, 12.780402], [5.046346, 0.0, 0.01213], [8.479584, 0.0, 4.602958], [11.912822, 0.0, 9.193786], [12.341147, 1.5105, 0.01737], [1.053833, 1.5105, 4.608198], [4.487071, 1.5105, 9.199026], [13.148384, 0.0, 4.583055], [16.581622, 0.0, 9.173883], [5.294308, 0.0, 13.764711], [5.783638, 1.5105, 4.574541], [9.216876, 1.5105, 9.165369], [12.650114, 1.5105, 13.756197], [14.660538, 0.0, 1.761756], [3.373224, 0.0, 6.352584], [6.806462, 0.0, 10.943412], [7.380654, 1.5105, 1.732271], [10.813892, 1.5105, 6.323099], [14.24713, 1.5105, 10.913927], [3.399142, 0.0, 2.858076], [6.83238, 0.0, 7.448904], [10.265618, 0.0, 12.039732], [10.816373, 1.5105, 2.849993], [14.249611, 1.5105, 7.440821], [2.962297, 1.5105, 12.031649], [13.387833, 0.0, 14.876277], [16.818325, 0.0, 19.68944], [5.528265, 0.0, 24.502603], [6.461389, 1.5105, 14.761384], [9.891881, 1.5105, 19.574547], [13.322373, 1.5105, 24.38771], [8.777847, 0.0, 14.696097], [12.208339, 0.0, 19.50926], [15.638831, 0.0, 24.322423], [15.912022, 1.5105, 15.080209], [4.621962, 1.5105, 19.893372], [8.052454, 1.5105, 24.706535], [3.706001, 0.0, 15.122173], [7.136493, 0.0, 19.935336], [10.566985, 0.0, 24.748499], [11.07817, 1.5105, 15.083267], [14.508662, 1.5105, 19.89643], [17.939154, 1.5105, 24.709593], [5.588876, 0.0, 17.205472], [9.019368, 0.0, 22.018635], [12.44986, 0.0, 26.831798], [12.903343, 1.5105, 17.313334], [16.333835, 1.5105, 22.126497], [19.764327, 1.5105, 26.93966], [15.305312, 0.0, 17.700292], [18.735804, 0.0, 22.513455], [7.445744, 0.0, 27.326618], [8.097677, 1.5105, 17.285201], [11.528169, 1.5105, 22.098364], [14.958661, 1.5105, 26.911527], [10.62308, 0.0, 17.431928], [14.053572, 0.0, 22.245091], [17.484064, 0.0, 27.058254], [17.584355, 1.5105, 17.587257], [6.294295, 1.5105, 22.40042], [9.724787, 1.5105, 27.213583], [15.281518, 0.0, 13.80439], [3.991458, 0.0, 18.617553], [7.42195, 0.0, 23.430716], [8.132409, 1.5105, 13.727143], [11.562901, 1.5105, 18.540306], [14.993393, 1.5105, 23.353469], [8.759261, 0.0, 18.532746], [12.189753, 0.0, 23.345909], [15.620245, 0.0, 28.159072], [15.896426, 1.5105, 18.674785], [19.326918, 1.5105, 23.487948], [2.16622, 1.5105, 0.089138], [10.321154, 0.0, 15.620882], [13.751646, 0.0, 20.434045], [17.182138, 0.0, 25.247208], [17.581849, 1.5105, 15.75195], [6.291789, 1.5105, 20.565113], [9.722281, 1.5105, 25.378276], [13.736736, 0.0, 16.729097], [17.167228, 0.0, 21.54226], [5.877168, 0.0, 26.355423], [6.443388, 1.5105, 16.597428], [9.87388, 1.5105, 21.410591], [13.304372, 1.5105, 26.223754]]}, "structure_after_relaxing_A": {"symbols": ["O", "O", "O", "O", "O", "O", "O", "O", "O", "O", "O", "O", "O", "O", "O", "O", "O", "O", "O", "O", "O", "O", "O", "O", "O", "O", "O", "O", "O", "O", "O", "O", "O", "O", "O", "O", "Al", "Al", "Al", "Al", "Al", "Al", "Al", "Al", "Al", "Ga", "Ga", "Ga", "Ga", "Ga", "Ga", "Ga", "Ga", "Ga", "Ga", "Ga", "Ga", "Ga", "Ga", "Ga", "O", "O", "O", "O", "O", "O", "O", "O", "O", "O", "O", "O", "O", "O", "O", "O", "O", "O", "O", "O", "O", "O", "O", "O", "O", "O", "O", "O", "O", "O", "O", "O", "O", "O", "O", "O", "In", "In", "In", "Al", "Al", "Al", "In", "In", "In", "Al", "Al", "Al", "Al", "Al", "Al", "Ga", "Ga", "Ga", "Ga", "Ga", "Ga", "Ga", "Ga", "Ga"], "cell": [[14.720552, 0.0, 0.0], [0.0, 3.021, 0.0], [5.870638, 0.0, 28.211973]], "positions": [[3.271001, 0.0, 0.953734], [6.792981, 0.0, 5.581895], [10.220993, 0.0, 10.171191], [10.854132, 1.5105, 0.976961], [14.103622, 1.5105, 5.569421], [2.834123, 1.5105, 10.126065], [13.112875, 0.0, 0.845064], [1.720489, 0.0, 5.550808], [5.152973, 0.0, 10.171133], [5.59684, 1.5105, 0.90905], [9.150221, 1.5105, 5.539925], [12.56285, 1.5105, 10.11641], [8.046877, 0.0, 1.222315], [11.70947, 0.0, 5.760899], [15.151888, 0.0, 10.375735], [0.911573, 1.5105, 1.190613], [4.269299, 1.5105, 5.799989], [7.689699, 1.5105, 10.385579], [9.913705, 0.0, 3.367744], [13.357012, 0.0, 8.002401], [17.014883, 0.0, 12.533731], [2.521125, 1.5105, 3.430295], [5.938071, 1.5105, 8.009933], [9.358738, 1.5105, 12.584803], [5.094069, 0.0, 3.546522], [8.523299, 0.0, 8.166468], [11.870938, 0.0, 12.860538], [12.496803, 1.5105, 3.636206], [15.91961, 1.5105, 8.219664], [4.738289, 1.5105, 12.859617], [14.830132, 0.0, 3.607579], [3.535669, 0.0, 8.218041], [7.031282, 0.0, 12.853374], [7.526207, 1.5105, 3.631066], [10.979135, 1.5105, 8.189574], [14.231246, 1.5105, 12.74153], [4.944351, 0.0, -0.020802], [8.479584, 0.0, 4.602958], [11.897052, 0.0, 9.184602], [12.476146, 1.5105, -0.121231], [1.053833, 1.5105, 4.608198], [4.496542, 1.5105, 9.188304], [13.15994, 0.0, 4.577515], [16.581622, 0.0, 9.173883], [5.374524, 0.0, 13.811191], [5.772968, 1.5105, 4.58641], [9.216876, 1.5105, 9.165369], [12.504165, 1.5105, 13.891026], [14.719716, 0.0, 1.718502], [3.373224, 0.0, 6.352584], [6.821805, 0.0, 10.991809], [7.19495, 1.5105, 1.796563], [10.813892, 1.5105, 6.323099], [14.217513, 1.5105, 10.888657], [3.387249, 0.0, 2.819233], [6.83238, 0.0, 7.448904], [10.2428, 0.0, 12.044762], [10.844337, 1.5105, 2.846693], [14.249611, 1.5105, 7.440821], [3.145636, 1.5105, 11.963103], [13.467554, 0.0, 14.915284], [16.818325, 0.0, 19.68944], [5.526394, 0.0, 24.500184], [6.307418, 1.5105, 14.777284], [9.891881, 1.5105, 19.574547], [13.279315, 1.5105, 24.444376], [8.697313, 0.0, 14.791499], [12.208339, 0.0, 19.50926], [15.628491, 0.0, 24.306932], [16.070221, 1.5105, 15.049493], [4.621962, 1.5105, 19.893372], [8.05803, 1.5105, 24.720951], [3.951675, 0.0, 15.076563], [7.136493, 0.0, 19.935336], [10.536046, 0.0, 24.702136], [11.012449, 1.5105, 15.121806], [14.508662, 1.5105, 19.89643], [17.935875, 1.5105, 24.701557], [5.63974, 0.0, 17.285641], [9.019368, 0.0, 22.018635], [12.22149, 0.0, 26.900646], [12.900085, 1.5105, 17.312042], [16.333835, 1.5105, 22.126497], [19.777508, 1.5105, 26.94164], [15.319576, 0.0, 17.715308], [18.735804, 0.0, 22.513455], [7.529736, 0.0, 27.229925], [8.114544, 1.5105, 17.266465], [11.528169, 1.5105, 22.098364], [14.817187, 1.5105, 26.924939], [10.625832, 0.0, 17.459092], [14.053572, 0.0, 22.245091], [17.436316, 0.0, 27.016759], [17.631289, 1.5105, 17.530893], [6.294295, 1.5105, 22.40042], [9.875348, 1.5105, 27.23036], [15.346617, 0.0, 13.810041], [3.991458, 0.0, 18.617553], [7.434743, 0.0, 23.43612], [8.017085, 1.5105, 13.859855], [11.562901, 1.5105, 18.540306], [14.976212, 1.5105, 23.360261], [8.745797, 0.0, 18.541564], [12.189753, 0.0, 23.345909], [15.567776, 0.0, 28.135415], [15.912412, 1.5105, 18.671779], [19.326918, 1.5105, 23.487948], [2.302242, 1.5105, -0.040759], [10.268248, 0.0, 15.677379], [13.751646, 0.0, 20.434045], [17.166625, 0.0, 25.205624], [17.767158, 1.5105, 15.670251], [6.291789, 1.5105, 20.565113], [9.74317, 1.5105, 25.386585], [13.753804, 0.0, 16.771112], [17.167228, 0.0, 21.54226], [5.900317, 0.0, 26.341049], [6.431949, 1.5105, 16.613491], [9.87388, 1.5105, 21.410591], [13.121455, 1.5105, 26.308519]]}}, "run_times": ["r²SCAN relaxation of a strained layer in the DFT code, 2 runs (20 atoms): 60 to 115 s each on 16 vCPUs (AMD EPYC, Intel Xeon).", "r²SCAN bands and permittivity of a strained layer in the DFT code, 2 runs (20 atoms): 38 to 143 s each on 16 vCPUs (AMD EPYC).", "r²SCAN, HSE06, dielectric-dependent hybrid and spin–orbit levels of a strained layer in the DFT code, 2 runs (20 atoms): 36 to 136 s each on 16 vCPUs (AMD EPYC).", "r²SCAN relaxation of the superlattice (120 atoms): 60 s on 16 vCPUs (AMD EPYC)."]}